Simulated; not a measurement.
{"formula": "Ca2RhO4", "space_group": "Cmmm", "property": "altermagnetism and spin splitting", "method": {"name": "r²SCAN", "program": "dft", "known_error": "Its classing of a given order agreed with a second analysis for all 137 antiferromagnets in our tests, so it is as sure as the calculated order and structure."}, "notes": ["These values belong to the calculated collinear order, which may well not be the real one, and another order would have others.", "The remaining notes are on the crystal's structure and ground state.", "Without a U, r²SCAN can turn an insulating oxide or halide with moments into a metal.", "r²SCAN can give a metal moments that are too large, or that the real one lacks, and can choose the wrong order."], "caution": "The crystal's structure or ground state is in some doubt; see the notes after the results.", "structure": {"cell": {"a": 6.779, "b": 9.112, "c": 3.199}, "sites": [["Ca", "4e", 0.25, 0.25, 0], ["Rh", "2c", 0.5, 0, 0.5], ["O", "4g", 0.3151, 0, 0], ["O", "4j", 0, 0.2772, 0.5]], "relaxed_in": "r²SCAN", "starting_structure": "a calculated one from the Open Quantum Materials Database"}, "values": {"is_altermagnet": false, "largest_spin_moment_within_a_sphere_μB": 0.52}, "ground_state": {"method": "r²SCAN", "program": "dft", "energy_above_hull_meV_per_atom": 25, "magnetic_order": "antiferromagnetic", "kind_of_order_is_decided_in_this_method": false}, "notes_on_the_results": {"notes": ["In the calculated order, spins are parallel out to 3.20 Å, and opposed in half of the Rh–Rh pairs at 5.68 Å and in none at 6.40 Å. The real crystal's pattern can be another.", "It isn't an altermagnet, since a translation takes one spin's atoms to the other's, which makes the two spins' bands the same at every k-point. None of the orders that were searched is one.", "The remaining notes are on the crystal's structure and ground state.", "The magnetic order is undecided, since the lowest states are too close to rank with confidence.", "The ground state leaves out spin–orbit coupling, which is strong on Rh, and can change or remove the moments, and with them the order and any gap."]}}